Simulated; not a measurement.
{"formula": "Ti2CoNiIr2Ga2", "space_group": "P-4m2", "property": "orbital make-up of the electronic states", "method": {"name": "r²SCAN, with Löwdin's projections of the states", "program": "our DFT code", "known_error": "In our tests on 61 crystals, our DFT code and VASP agreed within 0.05 eV on a centre and 1 point on a share nine times in ten, but another choice of orbitals often changes a share by 10 to 60% of itself, and typically moves a centre by 0.1 eV, or by 0.3 for an early metal's d and 0.7 for a metal's p."}, "notes": ["Our DFT code projects the states on free atoms' orbitals, made orthogonal by Löwdin's method, and our own script averages over energy, so counts and shares are approximate.", "A shell's centre is the mean energy of the middle 80% of its filled states, over all its element's atoms, and its marks are the means around their 10% and 90% points. Its count includes its share of the bonds, so a formally empty shell has one too.", "Energies are from the Fermi level, and states are counted down to −12 eV, or −17 for Ti 3d, Ga 4s and Ga 4p. A shell may have gaps between its marks, so its centre is a mean and needn't be a level. Weight in a distant band can pull a mark far out, and the centre too.", "Densities of states are of both spins, and are converged to about 5%, except beside narrow peaks and in dips. Those at the Fermi level are averaged over about 0.1 eV, so beside a steep edge they take in its tail.", "The rest of the states lies in shells that aren't named, such as most elements' outer s, or in no orbital, as between the atoms. Most metals' empty p shells aren't projected on, so their neighbours' counts and shares take in part of that weight.", "These states are calculated without spin–orbit coupling, which would split Ir 5d.", "The remaining notes are on the crystal's structure and ground state.", "r²SCAN can give a metal moments that are too large, or that the real one lacks, and can choose the wrong order."], "values": {"filled_shells": {"Ti 3d": {"electrons_per_atom": 2.9, "centre_eV": -2.88, "lower_mark_eV": -5.7, "upper_mark_eV": -0.7}, "Co 3d": {"electrons_per_atom": 7.8, "centre_eV": -2.43, "lower_mark_eV": -4.3, "upper_mark_eV": -1.3}, "Ni 3d": {"electrons_per_atom": 8.9, "centre_eV": -2.19, "lower_mark_eV": -3.7, "upper_mark_eV": -0.9}, "Ir 5d": {"electrons_per_atom": 8.0, "centre_eV": -3.6, "lower_mark_eV": -5.5, "upper_mark_eV": -1.7}, "Ga 4s": {"electrons_per_atom": 1.2, "centre_eV": -8.03, "lower_mark_eV": -9.7, "upper_mark_eV": -3.1}, "Ga 4p": {"electrons_per_atom": 2.6, "centre_eV": -4.21, "lower_mark_eV": -6.6, "upper_mark_eV": -1.2}}, "states_at_the_fermi_level_per_eV_per_atom": 0.47, "mean_states_per_eV_per_atom_in_ranges_from_the_fermi_level": {"−1.5 to 0 eV": 0.56, "−0.3 to 0 eV": 0.5, "0 to 0.3 eV": 0.56, "0 to 1.5 eV": 0.66}, "shares_at_the_fermi_level_percent": {"Ti 3d": 31, "Ni 3d": 22, "Ir 5d": 18, "Ga 4p": 13, "Co 3d": 8, "Ga 4s": 2, "the rest": 7}, "states_at_the_fermi_level_per_eV_per_atom_of_its_element": {"Ti 3d": 0.57, "Co 3d": 0.3, "Ni 3d": 0.82, "Ir 5d": 0.33, "Ga 4s": 0.029, "Ga 4p": 0.25}}, "structure": {"cell": {"a": 4.248, "c": 6.004}, "sites": [["Ti", "2g", 0, 0.5, 0.2494], ["Co", "1a", 0, 0, 0], ["Ni", "1c", 0.5, 0.5, 0.5], ["Ir", "1b", 0.5, 0.5, 0], ["Ir", "1d", 0, 0, 0.5], ["Ga", "2g", 0, 0.5, 0.7504]], "relaxed_in": "r²SCAN", "starting_structure": "a calculated one from the Open Quantum Materials Database"}, "ground_state": {"method": "r²SCAN", "program": "our DFT code", "energy_above_hull_meV_per_atom": 0, "magnetic_order": "antiferromagnetic"}, "notes_on_the_results": {"notes": ["Within 1.5 eV of the Fermi level the density of states, per eV and atom and averaged over about 0.1 eV, is highest (1.44) at +1.35 eV. Within 1.5 eV of the Fermi level it is lowest (0.044) at +0.80 eV."]}, "run_times": {"this_property": ["Our DFT code, r²SCAN single point with density of states (16 atoms, 6×6×6 k-mesh, 11×11×11 k-mesh for the density of states, spin-polarised): 2.7 min on 16 vCPUs (AMD EPYC)."]}}